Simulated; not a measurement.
{"formula": "PdS2", "space_group": "Pbca", "property": "point defect", "of": {"defect": "Br on S's site"}, "method": {"name": "r²SCAN+rVV10 supercell at one k-point, searched from several starting structures in PBEsol, corrected for its size, and set against HSE06's band edges", "program": "VASP 6.6.1, with our DFT code for the band edges and the permittivity, and pydefect 0.10.1 for the correction", "known_error": "Twenty donors' levels were 0.15 eV from measured ones on average, but the seven deeper than 0.1 eV were 0.4 off and the worst 1.4; formation energies were 0.5 eV off for Schottky and Frenkel pairs, nearly all in halides, and a like calculation of neutral oxygen vacancies was 0.8 eV off; those tests had no host whose gap r²SCAN closes."}, "notes": ["This method can miss carriers that trap themselves on low-spin Co in its oxides, so it may miss one on Pd here, and a shallow level may in truth be deep.", "Br₂ is taken as no richer than at 1000 K and 1 bar, and all else is at 0 K.", "Only the nearest neighbours are listed, so longer bonds may be left out."], "caution": "Some of these results are doubtful; see the notes after them.", "structure": {"cell": {"a": 5.479, "b": 5.562, "c": 7.511}, "sites": [["Pd", "4a", 0, 0, 0], ["S", "8c", 0.1049, 0.1104, 0.4175]], "relaxed_in": "r²SCAN+rVV10", "starting_structure": "a measured one from the Crystallography Open Database"}, "values": {"host_band_gap_eV": 0.86, "stable_charges": null, "transition_levels": [{"charges": "0/-1", "above_valence_band_eV": null, "below_conduction_band_eV": null}], "formation_energy_with_fermi_level_at_valence_band_top_eV": {"0": null, "-1": 2.56}, "formation_energy_with_fermi_level_in_mid_gap_eV": null, "growth_for_these_energies": {"favours_the_defect": "most", "chemical_potentials_from_elements_at_0_K_eV": {"Br": -1.08, "S": -0.09}, "in_equilibrium_with": ["Br₂ gas at 1000 K and 1 bar", "solid PdS from the Materials Project"]}}, "ground_state": {"method": "r²SCAN+rVV10", "program": "our DFT code", "energy_above_hull_meV_per_atom": 0, "magnetic_order": "none"}, "notes_on_the_results": {"notes": ["Charges from +1 to −1 were calculated, in a supercell of 48 atoms whose images lie 10.8 Å apart. There, at one mean-value k-point, away from Γ, VASP relaxed eight defect structures with PBEsol, and then, with r²SCAN+rVV10, the best at each charge that the defect held. A relaxation stops, often at its first step in the second functional, once it is predicted to gain under 4 meV more in the first or 8 meV in the second, and that gain is counted. One that runs out of steps may have up to 50 meV left. The size correction (after Kumagai and Oba) uses a static permittivity of 6.8 to 16.5 by axis. That permittivity may not be converged.", "Aligned by the mean electrostatic potential, HSE06's valence-band top lies 0.53 eV below r²SCAN+rVV10's, and its conduction-band bottom 0.26 eV above r²SCAN+rVV10's, whose gap is 0.07 eV with the supercell's settings. Unless it is said below, a deep level stays put while those edges move, so its depth changes by that edge's shift.", "At a charge of −1, it has 2 Pd at 2.45 to 2.49 Å, where S had 1 S at 2.09 Å and 2 Pd at 2.33 Å, and lies 0.5 Å off the site.", "By a count of its electrons it could be a donor, but no run at a positive charge gave a state that is counted. r²SCAN's valence band lies above HSE06's, and may cover a donor level. So any level near that band may be wrong, and a positive charge may be stable. The hole at a charge of 0 may then be deep, so that charge's energy and levels aren't settled. That charge may be the lowest in mid-gap, so the energy there isn't settled.", "These numbers aren't settled, and are only for information. The charges that came out stable are 0 and −1. With the Fermi level at the valence-band top, the formation energy came out at 2.50 eV at a charge of 0. Counted from the valence-band top, the runs put the level (0/−1) at 0.06 eV. In mid-gap the formation energy came out at 2.13 eV.", "The remaining notes are on the crystal's structure and ground state.", "Learned potentials relaxed some other structures of this formula and put them higher, and DFT didn't calculate them, so one may still be lower.", "In r²SCAN+rVV10, a gap as narrow as this crystal's is often half the real one, or less."]}, "run_times": {"this_property": ["Our DFT code, r²SCAN single point, 2 runs (12 atoms): 6 s (36 k-points) and 14 s (200 k-points) on 4 vCPUs (Intel Xeon).", "Our DFT code, r²SCAN single point with band energies, 3 runs (12 atoms, 96 k-points): from 10 s (bands at 4 k-points) to 24 s (bands at 117 k-points) on 4 vCPUs (Intel Xeon 6975P-C), summing to 47 s.", "Our DFT code, r²SCAN single point with band energies (12 atoms, 96 k-points, bands at 16 k-points): 3 s on one H100 GPU.", "Our DFT code, HSE06 single point with band energies (12 atoms, 64 k-points, bands at 4 k-points): 50 s on 16 vCPUs (AMD EPYC).", "Our DFT code, HSE06 single point (12 atoms, 64 k-points): 26 s on 16 vCPUs (AMD EPYC).", "Our DFT code, r²SCAN DFPT Γ-point phonons, permittivity and Born charges with their ground state (12 atoms, 96 k-points, further k-points of its own for the field's response): 5 s on one H100 GPU.", "pydefect, finite-size charge corrections, 7 runs: 2 s each on 4 vCPUs (Intel Xeon), summing to 14 s.", "Its runs, timed or not, include those on the perfect crystal, and any on an element, but not those behind its hull of competing phases."]}}